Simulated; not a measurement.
{"formula": "TiNb3Al4", "space_group": "Pmn2_1", "property": "orbital make-up of the electronic states", "method": {"name": "r²SCAN, with Löwdin's projections of the states", "program": "our DFT code", "known_error": "In our tests on 61 crystals, our DFT code and VASP agreed within 0.05 eV on a centre and 1 point on a share nine times in ten, but another choice of orbitals often changes a share by 10 to 60% of itself, and typically moves a centre by 0.1 eV, or by 0.3 for an early metal's d and 0.7 for a metal's p."}, "notes": ["Our DFT code projects the states on free atoms' orbitals, made orthogonal by Löwdin's method, and our own script averages over energy, so counts and shares are approximate.", "A shell's centre is the mean energy of the middle 80% of its filled states, over all its element's atoms, and its marks are the means around their 10% and 90% points. Its count includes its share of the bonds, so a formally empty shell has one too.", "Energies are from the Fermi level, and states are counted down to −17 eV. A shell may have gaps between its marks, so its centre is a mean and needn't be a level. Weight in a distant band can pull a mark far out, and the centre too.", "Densities of states are of both spins, and are converged to about 5%, except beside narrow peaks and in dips. Those at the Fermi level are averaged over about 0.1 eV, so beside a steep edge they take in its tail.", "The rest of the states lies in shells that aren't named, such as most elements' outer s, or in no orbital, as between the atoms. Most metals' empty p shells aren't projected on, so their neighbours' counts and shares take in part of that weight."], "structure": {"cell": {"a": 9.044, "b": 5.756, "c": 5.095}, "sites": [["Ti", "2a", 0, 0.1145, 0], ["Nb", "2a", 0, 0.6286, 0.0965], ["Nb", "4b", 0.2177, 0.1202, 0.3874], ["Al", "2a", 0, 0.3969, 0.5784], ["Al", "2a", 0, 0.8419, 0.5922], ["Al", "4b", 0.2437, 0.3791, 0.892]], "relaxed_in": "r²SCAN", "starting_structure": "a calculated one from the Alexandria database"}, "values": {"filled_shells": {"Ti 3d": {"electrons_per_atom": 2.8, "centre_eV": -1.62, "lower_mark_eV": -3.7, "upper_mark_eV": -0.3}, "Nb 4d": {"electrons_per_atom": 4.4, "centre_eV": -1.88, "lower_mark_eV": -4.4, "upper_mark_eV": -0.4}, "Al 3p": {"electrons_per_atom": 2.2, "centre_eV": -3.18, "lower_mark_eV": -6.8, "upper_mark_eV": -0.9}}, "states_at_the_fermi_level_per_eV_per_atom": 0.62, "mean_states_per_eV_per_atom_in_ranges_from_the_fermi_level": {"−1.5 to 0 eV": 0.79, "−0.3 to 0 eV": 0.66, "0 to 0.3 eV": 0.46, "0 to 1.5 eV": 0.59}, "shares_at_the_fermi_level_percent": {"Nb 4d": 59, "Ti 3d": 22, "Al 3p": 12, "the rest": 6}, "states_at_the_fermi_level_per_eV_per_atom_of_its_element": {"Ti 3d": 1.07, "Nb 4d": 0.98, "Al 3p": 0.15}}, "ground_state": {"method": "r²SCAN", "program": "our DFT code", "energy_above_hull_meV_per_atom": 102, "magnetic_order": "none"}, "notes_on_the_results": {"notes": ["Within 1.5 eV of the Fermi level the density of states, per eV and atom and averaged over about 0.1 eV, is highest (1.16) at −1.35 eV. It stays above half of that from −2.93 to −0.43 eV, which reaches beyond those 1.5 eV. Within 1.5 eV of the Fermi level it is lowest (0.37) at +0.25 eV."]}, "run_times": {"this_property": ["Our DFT code, r²SCAN single point with density of states (16 atoms, 168 k-points, 1,248-point k-mesh for the density of states): 67 s on 16 vCPUs (AMD EPYC)."]}}